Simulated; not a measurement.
{"formula": "Ta4CN3", "space_group": "Pm-3m", "property": "electron–phonon coupling and superconductivity", "method": {"name": "An attempt at harmonic phonons and their coupling to the electrons by linear response in r²SCAN, without spin–orbit coupling", "program": "dft", "known_error": "In our tests, several metals that have been made had an imaginary phonon in PBEsol, and of the 48 that didn't, three had one in r²SCAN."}, "values": {"electron_phonon_coupling_lambda": null, "superconducting_temperature_K": null}, "structure": {"cell": {"a": 4.412}, "sites": [["Ta", "1a", 0, 0, 0], ["Ta", "3c", 0, 0.5, 0.5], ["C", "1b", 0.5, 0.5, 0.5], ["N", "3d", 0.5, 0, 0]], "relaxed_in": "r²SCAN", "starting_structure": "an ordered model of a disordered alloy, made by putting other elements into a structure from the Materials Project or the Crystallography Open Database and relaxing it with the learned potential PET-OMat"}, "ground_state": {"method": "r²SCAN", "program": "dft", "energy_above_hull_meV_per_atom": 284, "magnetic_order": "none"}, "notes_on_the_results": {"notes": ["No value is given. In r²SCAN it has an imaginary harmonic phonon, of 25.7i meV at Γ. The crystal may distort, or be held by its atoms' own motion, or the functional may be wrong. Over the three modes of that frequency, N has 74% of the atoms' mean square displacement and Ta 23%. Of the mean square motion between N and its nearest neighbours (Ta), 5% is along the bonds and the rest across them. The run stops at the first phonon past about 2.5i meV, so any that it hadn't reached may be more strongly imaginary. Spin–orbit coupling is left out, which may matter with Ta."]}, "run_times": {"this_property": ["r²SCAN single point, 2 runs (8 atoms): 6 s (5×5×5 k-mesh) and 6 s (11×11×11 k-mesh) on 4 vCPUs (AMD EPYC).", "r²SCAN relaxation (8 atoms, 500 k-points, 4 steps): 6 s on 4 vCPUs (AMD EPYC).", "r²SCAN DFPT electron–phonon coupling with its ground state, Boltzmann resistivity and Eliashberg equations, stopped early after an imaginary phonon (8 atoms, 9×9×9 k-mesh, 3×3×3 q-mesh): 97 s on 60 vCPUs (Intel Xeon).", "Together these used 98 vCPU-minutes."]}}